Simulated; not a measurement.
{"material": "GaN with Y on 33.3% of the cation sites, as a (0001) film at +3% biaxial strain", "series": ["GaN with 16 X on cation sites, in a cell of 48 formula units, as a film at +3% strain: the element X changes", "GaN with n Y on cation sites, in a cell of 48 formula units, as a film at +3% strain: the number n changes", "GaN with 16 Y on cation sites, in a cell of 48 formula units, as a film: the strain changes"], "method": "Plane-wave PAW DFT in our DFT code, with static nuclei, in a neutral periodic cell of 48 formula units, Ga32Y16N48. Structures were searched with the learned potential PET-MAD, which also proposed the steps, and relaxed on r²SCAN+rVV10's forces at the k-point (¼, ¼, ¼). Values in r²SCAN, PBEsol and LDA are each relaxed again in that functional, on its own lattice, and HSE06's are single points on the r²SCAN+rVV10 structures. Energies, gaps and charges are taken on four k-points that include Γ, after a search for lower electronic states, which also tries spin in the main method, and in the others if the gap is narrow. A gap is between the last filled and the first empty level there, a defect's included. The smooth cutoff is centred at 570 eV, or 510 eV in HSE06. The film is a bulk cell with no surfaces, whose plane is held at this strain from the same composition's stress-free wurtzite phase (positive is tensile). Its height is free. The cations are in one fixed quasi-random arrangement. Coordinations are Hoppe's effective ones, with their weighted bond lengths. The dopants' and vacancies' sites aren't searched again in the reversed state, so it can differ in energy. Uniform reversal is a climbing elastic band on which the columns of atoms along c are held in step. The atoms are otherwise free. A barrier is its top over the starting state. That top wasn't tested for a second unstable direction, so a lower way may lie beside it. The polarisation is half the charge that a reversal moves along c, by Berry phases. Those phases, and the images' and the reversed state's energies, are at (¼, ¼, ¼). The steepest slope is the field along c at which the band's own path would run downhill throughout. Nothing is relaxed in a field, so it only estimates the intrinsic coercive field. Real films switch by nuclei and moving walls, at lower fields. The free path holds no atoms, and its barrier depends on the cell's size. It was searched with PET-MAD, on which its way between the saddles rests. The other methods have only the saddle that is highest in the main one.", "known_errors": ["The checks against measurements give mean differences, for r²SCAN+rVV10 unless another method is named. Our marks were set beforehand. A value's is in brackets, and changes between compositions or stresses have to be within 50% of their size, with 80% going the right way.", "The polarisation, against the remanent one of AlScN, AlBN, AlYN, AlGdN, GaScN and ZnMgO films: 7% off on 15 values (mark 10%); the changes are 37% off; 6 of 6 go the right way. This met our marks.", "The steepest slope of a uniform reversal's energy against its polarisation, in stress-free cells, against alloy films' coercive fields: 4.0 times as large on 9 values (mark 50%). This missed our marks. In clamped AlScN it's 6 times. Films switch by nuclei and moving walls.", "That slope's relative changes, against those of coercive fields: the changes are 39% off; 12 of 14 go the right way. This met our marks.", "Barriers have no measured values. Other dopants weren't checked, nor the effects of vacancies.", "VASP's r²SCAN+rVV10 differs by 1% on 6 barriers (of 228 meV per formula unit on average).", "In undoped crystals, on 24 barriers (of 409 meV per formula unit on average), the differences from the RPA are 3% for r²SCAN+rVV10, 4% for r²SCAN, 8% for PBEsol, 4% for LDA and 2% for HSE06.", "The free path is searched twice, the second time harder, and the lower sound one is kept. ", "Our DFT code warns that the Berry phases' mesh is coarse, but 2×2×4 k-points changed 7 polarisations by 0.2% at most.", "Another quasi-random arrangement of the dopants changed 12 uniform barriers by 4% on average, and 19 meV per formula unit at most."], "starting_state": {"r²SCAN+rVV10": {"a_A": 3.499, "c_A": 5.131, "c_over_a": 1.466, "mean_u": 0.4051, "least_and_most_buckling_of_a_column_A": [0.17, 0.64], "volume_per_cation_site_A3": 27.21, "by_element": {"Ga": {"coordination": 3.9, "bond_A": 1.995, "bader_charge_e": 1.6}, "Y": {"coordination": 4.2, "bond_A": 2.266, "bader_charge_e": 2.0}, "N": {"coordination": 3.6, "bond_A": 2.047, "bader_charge_e": -1.73}}, "mean_stress_in_the_plane_GPa": 6.8}, "gap_eV": {"r²SCAN+rVV10": 1.89, "HSE06": 2.66}}, "uniform_reversal": {"by the layered hexagonal structure": {"motion": "Each buckled layer flattens, and buckles the other way.", "barrier_meV_per_formula_unit": {"r²SCAN+rVV10": 220.6, "r²SCAN": 224.9, "PBEsol": 199.1, "LDA": 207.2, "HSE06": 225.8}, "polarisation_uC_per_cm2": {"r²SCAN+rVV10": 90.4, "r²SCAN": 90.9, "PBEsol": 90.0, "LDA": 91.2}, "steepest_slope_as_a_field_there_and_back_MV_per_cm": {"r²SCAN+rVV10": [21.2, 21.3], "r²SCAN": [21.6, 21.7], "PBEsol": [19.1, 19.2], "LDA": [20.2, 20.3]}, "reversed_state's_energy_meV_per_formula_unit": {"r²SCAN+rVV10": -0.4, "r²SCAN": -0.2, "PBEsol": -0.2, "LDA": -0.3}, "r²SCAN+rVV10": {"anions'_mean_travel_against_the_cations_A": 0.976, "effective_charge_of_an_anion_over_that_travel_e": -3.15, "images": {"charge_switched_uC_per_cm2": [0.0, 5.1, 15.0, 30.4, 49.1, 69.4, 90.6, 112.9, 133.5, 151.9, 166.6, 175.8, 180.8], "energy_meV_per_formula_unit": [0.0, 8.4, 37.5, 90.7, 153.9, 202.4, 220.5, 200.5, 149.3, 86.5, 35.5, 7.8, -0.4], "largest_force_left_eV_per_A": 0.08}}, "top": {"r²SCAN+rVV10": {"a_A": 3.499, "c_A": 4.88, "c_over_a": 1.395, "mean_u": 0.5005, "least_and_most_buckling_of_a_column_A": [-0.02, 0.03], "volume_per_cation_site_A3": 25.88, "by_element": {"Ga": {"coordination": 3.5, "bond_A": 1.96, "bader_charge_e": 1.62}, "Y": {"coordination": 4.5, "bond_A": 2.247, "bader_charge_e": 1.98}, "N": {"coordination": 3.3, "bond_A": 2.019, "bader_charge_e": -1.74}}, "mean_stress_in_the_plane_GPa": -2.9}, "gap_eV": {"r²SCAN+rVV10": 1.6, "HSE06": 2.32}}}}, "lowest_free_path_found": {"search": "PET-MAD relaxed 10 paths, towards 1 reversed state. The one that was kept, by its r²SCAN+rVV10 top, began as the route by the layered hexagonal structure, taken by single columns. It has 17 high summits in PET-MAD, of which r²SCAN+rVV10 refined 1.", "barrier_meV_per_formula_unit": {"r²SCAN+rVV10": 48.6, "r²SCAN": 45.5, "PBEsol": 46.1, "LDA": 49.1, "HSE06": 44.1}, "r²SCAN+rVV10": {"barrier_eV_per_cell": 2.33, "barrier_over_the_lowest_uniform_one": 0.22, "columns_at_the_top": {"under a fifth of the way": 9, "on their way": 2, "over four fifths of the way": 13}}, "top": {"r²SCAN+rVV10": {"a_A": 3.499, "c_A": 5.18, "c_over_a": 1.48, "mean_u": 0.5164, "least_and_most_buckling_of_a_column_A": [-0.65, 0.64], "volume_per_cation_site_A3": 27.47, "by_element": {"Ga": {"coordination": 3.9, "bond_A": 1.988, "bader_charge_e": 1.6}, "Y": {"coordination": 4.2, "bond_A": 2.272, "bader_charge_e": 2.01}, "N": {"coordination": 3.5, "bond_A": 2.04, "bader_charge_e": -1.74}}, "mean_stress_in_the_plane_GPa": 6.1}, "gap_eV": {"r²SCAN+rVV10": 1.69, "HSE06": 2.44}}}, "changes": {"from": "GaN with Y on 33.3% of the cation sites, as a (0001) film at 0% biaxial strain", "the barrier to uniform reversal by the layered hexagonal structure, in meV per formula unit": {"r²SCAN+rVV10": -106.8, "r²SCAN": -97.9, "PBEsol": -106.9, "LDA": -114.6, "HSE06": -100.2, "methods_agree_on_the_sign": "yes"}, "the barrier on the lowest free path found, in meV per formula unit": {"r²SCAN+rVV10": -1.9, "r²SCAN": -0.1, "PBEsol": -2.2, "LDA": -3.1, "HSE06": 1.2, "methods_agree_on_the_sign": "too close to tell"}, "the polarisation that reverses by the layered hexagonal structure, in μC/cm²": {"r²SCAN+rVV10": -15.7, "r²SCAN": -15.1, "PBEsol": -16.1, "LDA": -16.6, "methods_agree_on_the_sign": "yes"}}, "r²SCAN+rVV10_structure_at_the_top_by_the_layered_hexagonal_structure": {"cell_A": [[10.498, 0.0, 0.0], [0.0, 12.123, 0.0], [0.0, 0.0, 9.76]], "fractional_positions": {"Ga": "0.0008 0.0268 0.9716; 0.1607 0.2524 0.9705; 0.9981 0.1576 0.2477; 0.9917 0.0059 0.4791; 0.1546 0.2507 0.4801; 0.9894 0.1734 0.7043; 0.1516 0.4166 0.7132; 0.9956 0.6793 0.2212; 0.1545 0.9260 0.2327; 0.9846 0.5003 0.4759; 0.9913 0.6705 0.7209; 0.1579 0.9256 0.7194; 0.3300 0.1640 0.2315; 0.4990 0.4024 0.2420; 0.5095 0.2432 0.4801; 0.3361 0.4932 0.9737; 0.5063 0.7329 0.9636; 0.5105 0.9198 0.2288; 0.5132 0.7493 0.4885; 0.5122 0.9091 0.7239; 0.8367 0.2514 0.9783; 0.6728 0.1561 0.2395; 0.6757 0.9948 0.4847; 0.8284 0.2454 0.4751; 0.6771 0.1633 0.7222; 0.8353 0.4152 0.7143; 0.6607 0.4971 0.9802; 0.8402 0.9241 0.2302; 0.6727 0.4972 0.4772; 0.8296 0.7536 0.4831; 0.6825 0.6679 0.7175; 0.8424 0.9245 0.7198", "Y": "0.1583 0.4069 0.2271; 0.9946 0.4962 0.9616; 0.1614 0.7638 0.9740; 0.1515 0.7554 0.4742; 0.3360 0.9964 0.9807; 0.5055 0.2518 0.9923; 0.3428 0.9997 0.4736; 0.3242 0.1723 0.7240; 0.5160 0.4151 0.7248; 0.3408 0.6662 0.2232; 0.3334 0.4868 0.4779; 0.3360 0.6686 0.7256; 0.6731 0.0000 0.9703; 0.8256 0.4083 0.2340; 0.8276 0.7614 0.9646; 0.6714 0.6675 0.2358", "N": "0.9944 0.0033 0.2373; 0.1626 0.2248 0.2432; 0.9925 0.1665 0.4819; 0.1376 0.4123 0.4671; 0.0016 0.0111 0.7138; 0.1393 0.2609 0.7088; 0.9987 0.1841 0.9711; 0.1807 0.4096 0.9781; 0.9903 0.5246 0.2193; 0.1545 0.7621 0.2253; 0.9753 0.6574 0.4924; 0.1497 0.9342 0.4622; 0.9948 0.5009 0.7214; 0.1499 0.7646 0.7217; 0.9962 0.6698 0.9519; 0.1459 0.9411 0.9900; 0.3440 0.0008 0.2286; 0.4998 0.2393 0.2346; 0.3338 0.1859 0.4831; 0.5223 0.4018 0.4871; 0.3330 0.9836 0.7238; 0.5208 0.2349 0.7354; 0.3150 0.1756 0.9707; 0.4997 0.4287 0.9732; 0.3451 0.4820 0.2387; 0.5046 0.7690 0.2328; 0.3474 0.6742 0.4788; 0.5255 0.9073 0.4953; 0.3157 0.4854 0.7156; 0.5256 0.7474 0.7199; 0.3422 0.6543 0.9744; 0.5056 0.8869 0.9584; 0.6719 0.9954 0.2320; 0.8361 0.2281 0.2487; 0.6662 0.1568 0.4674; 0.8310 0.4119 0.4757; 0.6757 0.0027 0.7236; 0.8285 0.2523 0.7049; 0.6891 0.1733 0.9944; 0.8108 0.4072 0.9739; 0.6449 0.4880 0.2425; 0.8477 0.7685 0.2279; 0.6727 0.6645 0.4756; 0.8366 0.9165 0.4892; 0.6925 0.5121 0.7139; 0.8339 0.7595 0.7212; 0.6592 0.6515 0.9783; 0.8595 0.9371 0.9617"}}, "run_times": ["one route's r²SCAN+rVV10 relaxations and elastic bands in our DFT code, with starts and steps from PET-MAD (96 atoms): 2,247 s on 8 vCPUs (Intel Xeon).", "a search for paths with PET-MAD, and its r²SCAN+rVV10 saddles in our DFT code, 2 runs (96 atoms): 1,926 to 3,182 s each on 16 vCPUs (Intel Xeon).", "r²SCAN+rVV10 single points in our DFT code, with a search for lower electronic states and Bader charges (96 atoms): 1,170 s on 8 vCPUs (Intel Xeon).", "the phases, bands and saddle relaxed again in r²SCAN, in our DFT code, with steps from PET-MAD (96 atoms): 2,551 s on 8 vCPUs (Intel Xeon).", "r²SCAN single points in our DFT code, with a search for lower electronic states (96 atoms): 1,034 s on 8 vCPUs (Intel Xeon).", "the phases, bands and saddle relaxed again in PBEsol, in our DFT code, with steps from PET-MAD (96 atoms): 1,173 s on 8 vCPUs (Intel Xeon).", "PBEsol single points in our DFT code, with a search for lower electronic states (96 atoms): 109 s on 8 vCPUs (Intel Xeon).", "the phases, bands and saddle relaxed again in LDA, in our DFT code, with steps from PET-MAD (96 atoms): 2,843 s on 8 vCPUs (Intel Xeon).", "LDA single points in our DFT code, with a search for lower electronic states (96 atoms): 93 s on 8 vCPUs (AMD EPYC 9755).", "HSE06 single points in our DFT code, with a search for lower electronic states (96 atoms): 1,384 s on 16 vCPUs (Intel Xeon).", "r²SCAN+rVV10 single points in our DFT code, with a search for lower electronic states and Berry phases (96 atoms): 1,350 s on 8 vCPUs (Intel Xeon).", "r²SCAN single points in our DFT code, with a search for lower electronic states and Berry phases (96 atoms): 1,318 s on 8 vCPUs (Intel Xeon).", "PBEsol single points in our DFT code, with a search for lower electronic states and Berry phases (96 atoms): 213 s on 8 vCPUs (AMD EPYC 9755).", "LDA single points in our DFT code, with a search for lower electronic states and Berry phases (96 atoms): 141 s on 8 vCPUs (AMD EPYC)."]}